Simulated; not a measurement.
{"formula": "Cs2HfI4Br2", "space_group": "C2/m", "property": "relaxed structure and formation energy", "method": {"name": "r²SCAN+rVV10", "program": "our DFT code"}, "notes": ["A learned potential took the relaxation's first steps, and DFT finished it. No distortion of lower symmetry was looked for, except any that an order of spins or orbitals brings, so the crystal may be unstable against one.", "The values with spin–orbit coupling rest on a further run, with no atom moved. All the others leave it out. In our tests on six compounds, our DFT code and VASP differed by 0.01 eV per atom on average in the coupling's effect on the formation energy.", "The hull is built from a list of measured and predicted phases of these elements, in the same method. Most of those were relaxed by a learned potential and then loosely by DFT, which in a few left the potential's cell as it was.", "In our tests the cohesive energies of 22 transition metals missed by 0.4 eV per atom on average, and a compound carries its elements' errors in proportion.", "The formation energy is relative to bcc Cs, hcp Hf, solid I₂ and solid Br₂.", "Our list of phases has no other structure of this formula, so none was compared.", "The gap of a halide in r²SCAN+rVV10 is typically 25 to 35% too narrow, by our tests.", "With spin–orbit coupling a gap in r²SCAN+rVV10 is usually too narrow, so it needn't be nearer the real one than the gap without."], "structure": {"cell": {"a": 13.459, "b": 8.124, "c": 6.648, "beta": 95.02}, "sites": [["Cs", "4i", 0.3393, 0, 0.7217], ["Hf", "2a", 0, 0, 0], ["I", "8j", 0.0947, 0.2491, 0.781], ["Br", "4i", 0.1512, 0, 0.2677]], "relaxed_in": "r²SCAN+rVV10", "before_relaxation": {"source": "a calculated one from the Alexandria database", "space_group": "C2/m", "cell": {"a": 13.929, "b": 8.293, "c": 7.023, "beta": 95.97}, "sites": [["Cs", "4i", 0.3371, 0, 0.7281], ["Hf", "2a", 0, 0, 0], ["I", "8j", 0.0917, 0.2458, 0.7936], ["Br", "4i", 0.1471, 0, 0.2605]]}}, "values": {"formation_energy_eV_per_atom": -1.587, "energy_above_hull_meV_per_atom": 27, "cohesive_energy_eV_per_atom": 3.48, "band_gap_eV": 2.67, "gap_is_direct": false, "least_direct_gap_eV": 2.69, "density_g_per_cm3": 5.1, "volume_Å3_per_atom": 40.23, "magnetic_order": "none", "formation_energy_with_spin_orbit_eV_per_atom": -1.576, "band_gap_with_spin_orbit_eV": 2.48, "least_direct_gap_with_spin_orbit_eV": 2.49, "dimensions_of_bonding": 3, "is_polar": false, "nearest_neighbours_Å": {"Hf–Br": 2.58, "Hf–I": 2.86, "Cs–Br": 3.77}, "neighbours": {"Cs": "3 Br (1 at 3.77 and 2 at 4.06 Å) and 8 I at 3.91 to 4.08 Å [1 more Br at 4.60 Å]", "Hf": "2 Br at 2.58 Å (180° apart) and 4 I at 2.86 Å [HfBr₂I₄ octahedron]", "I": "1 Hf at 2.86 Å and 4 Cs at 3.91 to 4.08 Å", "Br": "1 Hf at 2.58 Å and 3 Cs (1 at 3.77 and 2 at 4.06 Å)"}, "lowest_mixture_of_other_formulas": [{"formula": "Cs2HfI6", "space_group": "Fm-3m", "share_of_atoms": 0.667, "formation_energy_eV_per_atom": -1.458, "structure_is_from": "the Materials Project"}, {"formula": "Cs2HfBr6", "space_group": "Fm-3m", "share_of_atoms": 0.333, "formation_energy_eV_per_atom": -1.926, "structure_is_from": "the Materials Project"}], "energy_above_that_mixture_meV_per_atom": 27}, "notes_on_the_results": {"notes": ["No moments survive from a start with parallel spins.", "The band gap is indirect, from Γ to the zone-boundary point k = (1, 0, −0.5). The least direct gap lies at Γ. Here k is in the reciprocal axes of the conventional cell."], "on_the_method": {"known_error": "On compounds with a large volume per atom in our tests, it missed measured formation enthalpies by 0.06 eV per atom and volumes by 1.7% on average. Its competing phases and elements may have used any of our builds. Put on one zero, their energies agreed within 0.13 meV per atom in nine of ten, but about one magnetic run in fifty ended in another state."}}, "run_times": {"relaxation_and_ground_state": ["The learned potential PET-MAD, first guess at the structure, which DFT may not use (9 atoms): 7 s on 4 vCPUs (AMD EPYC).", "Our DFT code, r²SCAN+rVV10 single point, 2 runs (9 atoms): 8 s (24 k-points) and 15 s (30 k-points, spin-polarised) on 4 vCPUs (Intel Xeon).", "Our DFT code, r²SCAN+rVV10 relaxation, 2 runs (9 atoms): 7 s (96 k-points, 2 steps) and 13 s (30 k-points, 7 steps) on 16 vCPUs (Intel Xeon).", "Our DFT code, r²SCAN+rVV10 single point with band energies (9 atoms, 30 k-points, bands at 67 k-points): 17 s on 16 vCPUs (Intel Xeon).", "Our DFT code, r²SCAN+rVV10 single point with band energies, 2 runs (9 atoms, 30 k-points): 12 s (bands at 15 k-points) and 15 s (bands at 32 k-points) on 4 vCPUs (Intel Xeon).", "Our DFT code, r²SCAN+rVV10+SOC single point with band energies, 2 runs (9 atoms, 24 k-points): 10 s (bands at 11 k-points) and 12 s (with a search for the band edges over many further k-points) on 16 vCPUs (Intel Xeon).", "Together these used 20 vCPU-minutes."]}}